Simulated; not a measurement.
{"formula": "HfO2", "crystal": "monoclinic HfO2", "space_group": "P2_1/c", "property": "how much a point defect lowers the lattice thermal conductivity", "of": {"defect": "Mo on Hf's site", "site": "4e (0.2237, 0.0417, 0.2922)", "charge": 2, "unpaired_electrons": 0, "guest's_distance_from_that_site_in_r²SCAN_Å": 0.06, "masses_amu": {"Mo": 96.0, "Hf": 178.5}, "1e20_per_cm3_as_percent_of_the_atoms": 0.11}, "series": ["Defects on Hf's site in monoclinic HfO2, at a charge of +2, as scatterers of heat", "Mo on Hf's site in monoclinic HfO2, at each charge, as a scatterer of heat", "Mo on Hf's site in different crystals, at a charge of +2, as a scatterer of heat"], "method": {"programs": "VASP 6.6.1 for the forces, phono3py 4.13 for three-phonon scattering and the Boltzmann equation, FourPhonon 1.3 for four-phonon scattering, and our own scripts for the sum over the three lowest branches, isotope scattering (by Tamura's formula), relaxations, force constants and T-matrix", "steps": ["The defect's spin and starting structure were taken from a separate search of ours in VASP, among several structures. By that search's energies in r²SCAN, set against HSE06's band edges, this is its stable charge for Fermi levels from 0 to 2.11 eV above the valence-band top, in a gap of 5.68 eV.", "It was relaxed in r²SCAN in supercells of 72 and 144 sites, and from r²SCAN's structure in HSE06 and in PBEsol in 72, each at that method's own lattice constants, in a uniform background charge. Its distances and stretching constants are given for the large supercell in r²SCAN, and for the small one in the other two.", "In each of those, force constants were calculated for the guest and its first neighbours, and for any far-moved or spin-bearing atoms and their neighbours, by moves of ±0.02 Å, with symmetry used for equivalent atoms. In r²SCAN's small supercell that was done for the nearest 14 atoms, out to about the second neighbours, and every method takes the outer ones' part from there. HSE06 and PBEsol take the change from the small supercell to the large one from r²SCAN. Further out, to about 9 Å, the change in the force constants comes from the defect's strain and the pure crystal's third-order constants.", "Each phonon's rate of scattering is the T-matrix's, which holds to all orders for one defect in an endless crystal (after Mingo and others, 2010). It's averaged over the defect's orientations, multiplied by the concentration, and added to the phonon's other rates. A rate that is given for a frequency is a weighted mean over the phonons within about 12% of it, each scaled to it as the fourth power (or within about 20% and as the square, for the pure crystal's). So near a sharp resonance it can be far from the rate at that very frequency. Mass and bonds interfere, so their separate parts don't add up to the whole. A resonance here is a frequency at which one scattering channel's phase shift rises through an odd multiple of π/2, where that channel scatters as strongly as it can. It may be sharp or very broad, and is counted only if the shift goes on by at least 0.1π before it falls back. The shifts are found with the crystal's spectrum smoothed over about 0.2% of its highest frequency, so a resonance that needs a sharper feature of that spectrum, such as a flat band's edge, isn't counted. In 200 tests on coarser grids of frequencies and wavevectors, 96% gave the same result within 3%. In the others the lowest resonance moved by up to 60%, or was found on only one grid.", "The pure crystal was relaxed in each method, at 0 K and with no thermal expansion. HSE06's was relaxed in r²SCAN with the hybrid's change in the forces and stress added, as found in a supercell of 72 atoms.", "Its harmonic force constants come from moving each atom by ±0.02 Å, in r²SCAN in a supercell of 144 atoms. HSE06's and PBEsol's are those, plus the method's own difference from r²SCAN in 72 atoms. Each supercell has one k-point, away from Γ, and a cutoff of 420 eV. The dipoles' long-range part has VASP's Born charges in PBEsol, and the electronic permittivity in r²SCAN from our DFT code. It's multiplied by 1.03 in HSE06 and 0.92 in PBEsol, as fitted to their distant force constants.", "Its third- and fourth-order constants were fitted to the forces in small, randomly shaken supercells, in r²SCAN and in PBEsol. HSE06 has no fit of its own. It takes r²SCAN's, with the third order multiplied by 1.02, the ratio of the two methods' cubic forces in one shaken supercell.", "The conductivity is the lattice's alone, with three-phonon, four-phonon and natural isotope scattering, and is a mean over directions unless one is named. Relaxation times were summed over a mesh of 2,197 wavevectors, except in the three lowest branches, which our own script summed over 6,000 distinct ones that crowd towards Γ. There the three- and four-phonon rates are interpolated, with the three-phonon ones near Γ calculated on meshes two and four times as fine. For longer waves than were calculated, both are taken to fall as the square of the frequency. What the full solution of the Boltzmann equation adds to the relaxation times' result was taken from a mesh of 125 wavevectors, and the tunnelling between branches was added."], "known_error": "This method missed our pass mark against measurements at 300 K. For 11 impurities that give few free carriers, r²SCAN's added thermal resistivity is typically off by a factor of 1.6, either way, where the mark was 1.5. The worst three are off by 2.5 to 3, and the conductivity itself typically by 22%. Of 21 pairs of their samples that differ clearly, 15 are in the right order. A twelfth impurity gave no result. No oxide is in that check. It's much worse for dopants that give free carriers. For five in Si, 3C-SiC and GaN, the measured added resistivity is typically four times r²SCAN's, and can be far more, probably because the carriers' own scattering is left out. So these values aren't those of a crystal with that many free carriers. The change in the force constants is cut off beyond the nearest atoms, in every method alike. Against r²SCAN's own forces for a frozen sound wave, on ten dopants, that put the bonds' part of the scattering off by about 10% in the middle of the acoustic band, and by a typical factor of 1.5 (2.7 at worst) at the lowest frequencies tested, either way. Against published calculations of 12 defects, r²SCAN's added resistivity is within 40% for nine. For three shallow dopants it's about two to four times smaller than theirs, which we haven't explained."}, "results": {"r²SCAN": {"mean_conductivity_at_300_K_without_free_carriers_W_per_m_K": {"pure": 13.1, "1e17 per cm³": 13.1, "1e18 per cm³": 13.1, "1e19 per cm³": 12.9, "1e20 per cm³": 11.7, "1e21 per cm³": 7.54}, "defects_per_cm3_that_lower_it_by": {"a tenth": 9.4e+19, "half": "over 1e21"}, "with_1e20_defects_per_cm3": {"fall_at_300_K_percent": 10, "added_thermal_resistivity_at_300_K_m_K_per_kW": 9.0, "conductivity_at_300_K_with_part_of_the_scattering_W_per_m_K": {"the change of mass alone": 12.7, "the change of the bonds alone": 11.7}, "other_conductivities_W_per_m_K": {"along a, at 300 K": {"pure": 13.1, "with_defects": 11.7}, "along b, at 300 K": {"pure": 14.9, "with_defects": 13.3}, "across a and b, at 300 K": {"pure": 11.2, "with_defects": 10.1}, "at 200 K": {"pure": 21.7, "with_defects": 18.0}, "at 400 K": {"pure": 9.51, "with_defects": 8.81}, "at 600 K": {"pure": 6.32, "with_defects": 6.04}, "with boundaries that limit free paths to 20 nm, at 300 K": {"pure": 5.41, "with_defects": 4.9}, "with boundaries that limit free paths to 100 nm, at 300 K": {"pure": 8.42, "with_defects": 7.44}, "with boundaries that limit free paths to 1000 nm, at 300 K": {"pure": 11.4, "with_defects": 10.1}}, "below_which_half_of_the_heat_is_carried_by_relaxation_times_at_300_K": {"frequency_THz": {"pure": 2.3}, "free_path_nm": {"pure": 41}}, "mean_scattering_rates_of_phonons_at_300_K_per_ns": {"1.5 THz": {"by_the_defects": 1.6, "by_their_mass_alone": 0.25, "by_their_bonds_alone": 1.4, "in_the_pure_crystal": 40}, "2 THz": {"by_the_defects": 5.4, "by_their_mass_alone": 0.83, "by_their_bonds_alone": 6.0, "in_the_pure_crystal": 61}, "3 THz": {"by_the_defects": 30, "by_their_mass_alone": 5.8, "by_their_bonds_alone": 34, "in_the_pure_crystal": 120}, "4 THz": {"by_the_defects": 53, "by_their_mass_alone": 23, "by_their_bonds_alone": 45, "in_the_pure_crystal": 180}, "6 THz": {"by_the_defects": 72, "by_their_mass_alone": 37, "by_their_bonds_alone": 65, "in_the_pure_crystal": 330}, "8 THz": {"by_the_defects": 120, "by_their_mass_alone": 51, "by_their_bonds_alone": 83, "in_the_pure_crystal": 670}}}, "lowest_resonance": {"frequency_THz": 6.1}, "the_guest's_neighbours": [{"to": "1 O", "distance_Å": 1.85, "stretching_constant_eV_per_Å2": 15.0}, {"to": "1 O", "distance_Å": 1.87, "stretching_constant_eV_per_Å2": 11.4}, {"to": "1 O", "distance_Å": 1.96, "stretching_constant_eV_per_Å2": 7.2}, {"to": "1 O", "distance_Å": 2.01, "stretching_constant_eV_per_Å2": 5.6}, {"to": "1 O", "distance_Å": 2.04, "stretching_constant_eV_per_Å2": 3.9}, {"to": "1 O", "distance_Å": 2.17, "stretching_constant_eV_per_Å2": 0.7}, {"to": "1 O", "stretching_constant_eV_per_Å2": -2.3}], "Hf's_neighbours_in_the_pure_crystal": [{"to": "1 O", "distance_Å": 2.03, "stretching_constant_eV_per_Å2": 7.6}, {"to": "1 O", "distance_Å": 2.04, "stretching_constant_eV_per_Å2": 6.7}, {"to": "2 O", "distance_Å": 2.13, "stretching_constant_eV_per_Å2": 4.0}, {"to": "1 O"}, {"to": "1 O", "distance_Å": 2.22, "stretching_constant_eV_per_Å2": 0.2}, {"to": "1 O", "distance_Å": 2.24}], "principal_stiffnesses_against_moving_that_atom_alone_eV_per_Å2": {"Mo": [32.4, 34.5, 36.5], "Hf in the pure crystal": [23.6, 24.7, 25.1]}}, "HSE06": {"mean_conductivity_at_300_K_without_free_carriers_W_per_m_K": {"pure": 13.0, "1e17 per cm³": 13.0, "1e18 per cm³": 13.0, "1e19 per cm³": 12.8, "1e20 per cm³": 11.5, "1e21 per cm³": 7.17}, "defects_per_cm3_that_lower_it_by": {"a tenth": 8e+19, "half": "over 1e21"}, "with_1e20_defects_per_cm3": {"fall_at_300_K_percent": 12, "added_thermal_resistivity_at_300_K_m_K_per_kW": 10, "conductivity_at_300_K_with_part_of_the_scattering_W_per_m_K": {"the change of mass alone": 12.6, "the change of the bonds alone": 11.5}, "other_conductivities_W_per_m_K": {"along a, at 300 K": {"pure": 13.2, "with_defects": 11.6}, "along b, at 300 K": {"pure": 14.6, "with_defects": 12.7}, "across a and b, at 300 K": {"pure": 11.4, "with_defects": 10.1}, "at 200 K": {"pure": 21.7, "with_defects": 17.5}, "at 400 K": {"pure": 9.49, "with_defects": 8.69}, "at 600 K": {"pure": 6.31, "with_defects": 5.99}, "with boundaries that limit free paths to 20 nm, at 300 K": {"pure": 5.4, "with_defects": 4.83}, "with boundaries that limit free paths to 100 nm, at 300 K": {"pure": 8.4, "with_defects": 7.29}, "with boundaries that limit free paths to 1000 nm, at 300 K": {"pure": 11.3, "with_defects": 9.85}}, "below_which_half_of_the_heat_is_carried_by_relaxation_times_at_300_K": {"frequency_THz": {"pure": 2.3}, "free_path_nm": {"pure": 41}}, "mean_scattering_rates_of_phonons_at_300_K_per_ns": {"1.5 THz": {"by_the_defects": 1.8, "by_their_mass_alone": 0.24, "by_their_bonds_alone": 1.7, "in_the_pure_crystal": 40}, "2 THz": {"by_the_defects": 6.5, "by_their_mass_alone": 0.8, "by_their_bonds_alone": 7.4, "in_the_pure_crystal": 61}, "3 THz": {"by_the_defects": 39, "by_their_mass_alone": 5.8, "by_their_bonds_alone": 44, "in_the_pure_crystal": 120}, "4 THz": {"by_the_defects": 58, "by_their_mass_alone": 23, "by_their_bonds_alone": 51, "in_the_pure_crystal": 190}, "6 THz": {"by_the_defects": 77, "by_their_mass_alone": 35, "by_their_bonds_alone": 71, "in_the_pure_crystal": 330}, "8 THz": {"by_the_defects": 120, "by_their_mass_alone": 50, "by_their_bonds_alone": 90, "in_the_pure_crystal": 670}}}, "lowest_resonance": {"frequency_THz": 6.2}, "the_guest's_neighbours": [{"to": "1 O", "distance_Å": 1.81, "stretching_constant_eV_per_Å2": 16.9}, {"to": "1 O", "distance_Å": 1.86, "stretching_constant_eV_per_Å2": 11.0}, {"to": "1 O", "distance_Å": 1.94, "stretching_constant_eV_per_Å2": 7.4}, {"to": "1 O", "distance_Å": 1.99, "stretching_constant_eV_per_Å2": 5.6}, {"to": "1 O", "distance_Å": 2.01, "stretching_constant_eV_per_Å2": 4.4}, {"to": "1 O", "stretching_constant_eV_per_Å2": 0.0}, {"to": "1 O"}], "Hf's_neighbours_in_the_pure_crystal": [{"to": "1 O", "distance_Å": 2.03, "stretching_constant_eV_per_Å2": 7.2}, {"to": "1 O", "distance_Å": 2.04, "stretching_constant_eV_per_Å2": 6.5}, {"to": "2 O", "distance_Å": 2.12, "stretching_constant_eV_per_Å2": 4.0}, {"to": "1 O"}, {"to": "1 O", "distance_Å": 2.22, "stretching_constant_eV_per_Å2": -0.2}, {"to": "1 O", "stretching_constant_eV_per_Å2": 1.0}], "principal_stiffnesses_against_moving_that_atom_alone_eV_per_Å2": {"Mo": [34.4, 36.7, 38.8], "Hf in the pure crystal": [24.0, 25.2, 25.5]}}, "PBEsol": {"mean_conductivity_at_300_K_without_free_carriers_W_per_m_K": {"pure": 13.2, "1e17 per cm³": 13.2, "1e18 per cm³": 13.2, "1e19 per cm³": 13.1, "1e20 per cm³": 11.8, "1e21 per cm³": 7.67}, "defects_per_cm3_that_lower_it_by": {"a tenth": 9.6e+19, "half": "over 1e21"}, "with_1e20_defects_per_cm3": {"fall_at_300_K_percent": 10, "added_thermal_resistivity_at_300_K_m_K_per_kW": 8.8, "conductivity_at_300_K_with_part_of_the_scattering_W_per_m_K": {"the change of mass alone": 12.8, "the change of the bonds alone": 11.9}, "other_conductivities_W_per_m_K": {"along a, at 300 K": {"pure": 13.0, "with_defects": 11.7}, "along b, at 300 K": {"pure": 15.4, "with_defects": 13.7}, "across a and b, at 300 K": {"pure": 11.3, "with_defects": 10.2}, "at 200 K": {"pure": 22.2, "with_defects": 18.4}, "at 400 K": {"pure": 9.56, "with_defects": 8.87}, "at 600 K": {"pure": 6.33, "with_defects": 6.06}, "with boundaries that limit free paths to 20 nm, at 300 K": {"pure": 5.37, "with_defects": 4.86}, "with boundaries that limit free paths to 100 nm, at 300 K": {"pure": 8.44, "with_defects": 7.46}, "with boundaries that limit free paths to 1000 nm, at 300 K": {"pure": 11.4, "with_defects": 10.1}}, "below_which_half_of_the_heat_is_carried_by_relaxation_times_at_300_K": {"frequency_THz": {"pure": 2.3}, "free_path_nm": {"pure": 42}}, "mean_scattering_rates_of_phonons_at_300_K_per_ns": {"1.5 THz": {"by_the_defects": 1.5, "by_their_mass_alone": 0.26, "by_their_bonds_alone": 1.4, "in_the_pure_crystal": 40}, "2 THz": {"by_the_defects": 5.3, "by_their_mass_alone": 0.87, "by_their_bonds_alone": 5.9, "in_the_pure_crystal": 60}, "3 THz": {"by_the_defects": 29, "by_their_mass_alone": 5.8, "by_their_bonds_alone": 32, "in_the_pure_crystal": 120}, "4 THz": {"by_the_defects": 51, "by_their_mass_alone": 24, "by_their_bonds_alone": 44, "in_the_pure_crystal": 180}, "6 THz": {"by_the_defects": 72, "by_their_mass_alone": 38, "by_their_bonds_alone": 63, "in_the_pure_crystal": 320}, "8 THz": {"by_the_defects": 120, "by_their_mass_alone": 46, "by_their_bonds_alone": 82, "in_the_pure_crystal": 670}}}, "lowest_resonance": {"frequency_THz": 6.2}, "the_guest's_neighbours": [{"to": "1 O", "distance_Å": 1.85, "stretching_constant_eV_per_Å2": 14.1}, {"to": "1 O", "distance_Å": 1.87, "stretching_constant_eV_per_Å2": 11.1}, {"to": "1 O", "distance_Å": 1.97, "stretching_constant_eV_per_Å2": 6.2}, {"to": "2 O", "distance_Å": 2.02, "stretching_constant_eV_per_Å2": 4.6}, {"to": "1 O"}, {"to": "1 O"}], "Hf's_neighbours_in_the_pure_crystal": [{"to": "1 O", "distance_Å": 2.03, "stretching_constant_eV_per_Å2": 7.2}, {"to": "1 O", "distance_Å": 2.04, "stretching_constant_eV_per_Å2": 6.7}, {"to": "2 O", "distance_Å": 2.13, "stretching_constant_eV_per_Å2": 4.1}, {"to": "1 O", "stretching_constant_eV_per_Å2": 3.5}, {"to": "1 O", "distance_Å": 2.22, "stretching_constant_eV_per_Å2": 0.3}, {"to": "1 O", "distance_Å": 2.22, "stretching_constant_eV_per_Å2": 1.7}], "principal_stiffnesses_against_moving_that_atom_alone_eV_per_Å2": {"Mo": [31.0, 32.5, 35.3], "Hf in the pure crystal": [23.0, 24.4, 24.5]}}}, "structure": {"host": {"cell_in_Å": {"r²SCAN": {"a": 5.09, "b": 5.158, "c": 5.266, "β": 99.473}, "HSE06": {"a": 5.091, "b": 5.147, "c": 5.263, "β": 99.523}, "PBEsol": {"a": 5.075, "b": 5.156, "c": 5.243, "β": 99.625}}, "sites_in_r²SCAN": [["Hf", "4e", 0.2237, 0.0417, 0.2922], ["O", "4e", 0.0523, 0.7422, 0.5209], ["O", "4e", 0.4295, 0.1655, 0.6568]], "starting_structure": "a measured one from the Crystallography Open Database"}, "the_guest's_place_in_r²SCAN_as_fractions_of_the_cell": [0.229, 0.049, 0.288], "nearby_atoms_in_r²SCAN_in_Å_from_the_guest_with_x_along_a_and_y_in_the_plane_of_a_and_b": [["Mo", 0.0, 0.0, 0.0], ["O", 1.08, 1.37, -0.61], ["O", 1.53, -1.05, 0.25], ["O", -0.61, -1.37, -1.26], ["O", -1.49, 1.01, 0.89], ["O", 0.65, 0.56, 1.85], ["O", -1.11, 0.99, -1.58], ["O", -1.06, -1.54, 1.21], ["Hf", 2.43, -0.46, 2.21], ["Hf", 0.38, 2.14, -2.62], ["Hf", -0.46, 2.14, 2.64], ["Hf", -2.26, 2.56, -0.43], ["Hf", -2.24, -2.62, -0.38]]}, "notes": {"on all the methods": ["These values are for this defect alone, spread at random, with no clusters or precipitates. The higher concentrations may be far more than the crystal can dissolve.", "A charged defect comes with free carriers or with other defects that balance its charge, and their own scattering is left out, as is any heat that carriers conduct. For a shallow dopant, the free carriers can scatter more than the dopant does.", "The charge's pull on the ions is included only within the supercell. In 16 tests in r²SCAN, carrying it on to 11 Å by Coulomb's law typically raised the added resistivity by about 10% (from −4 to +21%), so it's probably a little low here, unless other charges screen that pull. The rates at the lowest frequencies typically rose by half, and at most nearly threefold, while some others fell. In 56 more tests it moved the lowest resonance by over 10% in about a tenth, and at most by a factor of two.", "Spin–orbit coupling is left out.", "In r²SCAN, the added resistivity at 1e20 per cm³ changes by 0.73% without the finest mesh of wavevectors, by relaxation times, and by 13% if the second neighbours' own force constants come from the strain alone.", "One of the pure crystal's shear moduli can be found from its long waves in two ways, which elasticity requires to agree. As speeds of sound, they differ by 9% in r²SCAN, probably from errors in the supercell's most distant force constants. ", "The fit of r²SCAN's third-order constants leaves 9.4% of the cubic forces unexplained, against 3 to 6% in most of our crystals, so the pure crystal's scattering is less sure.", "The pure crystal's own force constants and scattering rates were calculated once beforehand, in 731 core-hours, which the runs below leave out.", "VASP prints its BRMIX warning once in a charged cell's first, rough run, since that starts from neutral atoms' density. That one is harmless."]}, "run_times": ["r²SCAN relaxation in VASP (72 atoms): 649 s on 16 vCPUs (Intel Xeon).", "r²SCAN force constants in VASP, 3 runs (72 atoms): 2,144 to 2,522 s each on 16 vCPUs (AMD EPYC).", "the change in the force constants, and the supercell's stability, 4 runs: 2 s each on 4 vCPUs (AMD EPYC, Intel Xeon).", "r²SCAN relaxation in VASP, 2 runs (144 atoms): 345 to 1,617 s each on 32 vCPUs (AMD EPYC).", "r²SCAN force constants in VASP, 4 runs (144 atoms): 2,612 to 3,971 s each on 32 vCPUs (AMD EPYC, Intel Xeon).", "the T-matrix, and the Boltzmann equation in phono3py, 3 runs: 170 to 216 s each on 16 vCPUs (AMD EPYC, Intel Xeon).", "the scattering's phase shifts, for any resonances, 3 runs: 43 to 62 s each on 16 vCPUs (AMD EPYC).", "HSE06 relaxation in VASP (72 atoms): 1,560 s on 16 vCPUs (AMD EPYC).", "HSE06 force constants in VASP, 8 runs (72 atoms): 1,881 to 3,380 s each on 16 vCPUs (AMD EPYC, Intel Xeon).", "PBEsol relaxation in VASP (72 atoms): 155 s on 16 vCPUs (AMD EPYC).", "PBEsol force constants in VASP (72 atoms): 1,590 s on 16 vCPUs (Intel Xeon)."]}